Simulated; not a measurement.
{"formula": "SrMnSb2", "space_group": "P4/nmm", "property": "surface energy and work function", "of": {"face": "(1 0 0)", "termination": "SrMnSb2, with SrMnSb2 at 2.20 Å beneath it as cut"}, "method": {"name": "r²SCAN+rVV10 on a slab", "program": "dft", "known_error": "In our r²SCAN tests on four faces of Fe and Ni, work functions were 0.25 to 1.0 eV too low, and Fe's mean surface energy matched measurement; other magnets' are untested."}, "notes": ["The slab was started in the crystal's magnetic order, and no other was tried at the face.", "The surface stress is rough: in our test on one face of a metal, it went from 0.8 to 1.9 N/m with the mesh and the thickness.", "The moments are sizes, for each element's outermost atoms, however deep those lie. Each is within a sphere whose radius is about 0.4 of its atom's shortest bond, so a change in that bond at the face changes the value by that alone.", "The slab is bare and stoichiometric. A learned potential (PET-OMat) chose its cut and starting positions, from which r²SCAN+rVV10 relaxed it. A reconstruction may have been missed, and no other thickness was tried.", "The values leave out spin–orbit coupling.", "The remaining notes are on the crystal's structure and ground state.", "r²SCAN+rVV10 can give a metal moments that are too large, or that the real one lacks, and can choose the wrong order."], "caution": "Some of these results are doubtful; see the notes after them.", "values": {"surface_energy_J_per_m2": 0.83, "work_function_eV": null, "tensile_surface_stress_averaged_over_directions_N_per_m": 0.2, "outer_atoms_move_out_from_slab_middle_A": {"Sr": -0.09, "Mn": -0.38, "Sb": 0.09}, "moment_within_spheres_of_topmost_atoms_μB": {"Mn": 4.1}, "their_moment_within_spheres_in_the_crystal_μB": {"Mn": 4.13}}, "structure": {"origin_choice": 2, "cell": {"a": 4.391, "c": 11.572}, "sites": [["Sr", "2c", 0.25, 0.25, 0.2734], ["Mn", "2a", 0.75, 0.25, 0], ["Sb", "2b", 0.75, 0.25, 0.5], ["Sb", "2c", 0.25, 0.25, 0.8567]], "relaxed_in": "r²SCAN+rVV10", "starting_structure": "a calculated one from the Materials Project", "slab": {"atoms": 24, "thickness_A": 13.2, "surface_cell": {"a": 4.39, "b": 11.57, "gamma": 90.0}}}, "ground_state": {"method": "r²SCAN+rVV10", "program": "dft", "energy_above_hull_meV_per_atom": 0, "magnetic_order": "antiferromagnetic"}, "notes_on_the_results": {"notes": ["The crystal has next to no gap, but the slab has one of 0.24 eV, and its Fermi level is taken at the middle of that. So its levels are unreliable, and aren't given as values.", "The cut breaks 11.8 Sr–Sb (3.42 to 3.45 Å), 3.9 Mn–Mn (3.11 Å), 3.9 Mn–Sb (2.75 Å), 3.9 Sb–Sb (3.11 Å) and 3.9 Sr–Mn (3.85 Å) bonds per nm², for the two new faces together."]}, "run_times": {"this_property": ["The learned potential PET-OMat, first guess at the structure, which DFT may not use (8 atoms): 10 s on 4 vCPUs (AMD EPYC).", "The learned potential PET-OMat, screening and relaxations of candidate slabs, 3 runs (at most 96 atoms): from 25 s (1 face) to 5.0 min (12 faces) on 16 vCPUs (AMD EPYC), summing to 6.0 min.", "r²SCAN+rVV10 relaxation in a fixed cell, 4 runs (spin-polarised, cell with vacuum): from 55 s (8 atoms, 81 k-points, 4 steps) to 3.1 min (24 atoms, 36 k-points, 6 steps) on 16 vCPUs (AMD EPYC), summing to 7.6 min.", "r²SCAN+rVV10 single point, 8 runs (spin-polarised): from 27 s (8 atoms, 169 k-points, cell with vacuum) to 2.2 min (24 atoms, 65 k-points, cell with vacuum) on 16 vCPUs (AMD EPYC), summing to 11 min.", "r²SCAN+rVV10 single point with band energies, 2 runs (24 atoms, bands at 21 k-points, spin-polarised, cell with vacuum): 3.0 min (65 k-points) and 3.5 min (52 k-points) on 16 vCPUs (AMD EPYC).", "Together these used 8.2 vCPU-hours.", "These runs were for 4 cuts of its faces together."]}}